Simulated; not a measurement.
{"formula": "In3AsSe3", "space_group": "Pmn2_1", "property": "refractive index and optical absorption", "method": {"name": "r²SCAN+rVV10 by independent particles, moved to HSE06's gap, without excitons, local fields, phonons or spin–orbit coupling", "program": "dft", "known_error": "In our tests on 54 crystals with direct gaps over 1.2 eV, it missed the refractive index measured below the gap by 3% on average, while Abbe numbers were about a quarter too high, and absorption near the edge was often only half the measured."}, "notes": ["The onsets share the error of HSE06's gap. In our tests on 150 semiconductors to which it gave 1 to 4 eV, HSE06 missed the measured gap by 0.3 eV on average, and was up to about 1 eV too narrow in ionic ones."], "caution": "Some of these results are doubtful; see the notes after them.", "structure": {"cell": {"a": 4.159, "b": 16.59, "c": 5.913}, "sites": [["In", "2a", 0, 0.0657, 0], ["In", "2a", 0, 0.3004, 0.0016], ["In", "2a", 0, 0.566, 0.0095], ["As", "2a", 0, 0.433, 0.2455], ["Se", "2a", 0, 0.1826, 0.2727], ["Se", "2a", 0, 0.7041, 0.2231], ["Se", "2a", 0, 0.9282, 0.2207]], "relaxed_in": "r²SCAN+rVV10", "starting_structure": "a calculated one from the Alexandria database"}, "values": {"refractive_index_at_long_wavelengths": 2.77, "electronic_permittivity": 7.69, "refractive_index_at_589_nm": 3.08, "refractive_index_at_589_nm_by_polarisation": {"along a": 2.94, "along b": 3.14, "along c": 3.16}, "birefringence_at_long_wavelengths": 0.055, "birefringence_at_589_nm": 0.218, "abbe_number": null, "onset_of_direct_absorption_at_1_per_μm_eV": 1.45, "onset_above_band_gap_eV": 0.45, "onset_of_direct_absorption_at_10_per_μm_eV": 2.69, "direct_absorption_at_589_nm_per_μm": 5.5, "efficiency_of_an_ideal_solar_cell_0.5_μm_thick_by_direct_absorption_percent": 22.7}, "ground_state": {"method": "r²SCAN+rVV10", "program": "dft", "energy_above_hull_meV_per_atom": 18, "magnetic_order": "none"}, "notes_on_the_results": {"notes": ["Every transition is moved up by 0.49 eV, which makes the least direct gap 1.01 eV, as in HSE06. That is also its band gap.", "The transition across r²SCAN+rVV10's least direct gap, at Γ, is forbidden or nearly so: its Kane energy 2|p|²/m is under 0.01 eV. The first transition at that point whose mean Kane energy is 1 eV or more lies 0.39 eV higher.", "Direct absorption that is under 1 per μm, but can still matter in a thick piece, begins at the least direct gap of 1.01 eV.", "Some polarisation reaches 1 per μm at 1.09 eV, and at 1.68 eV all of them do, a spread of 0.59 eV. By axis, it is first reached at 1.09 eV along a, 1.67 eV along b and 1.68 eV along c.", "Up to 8 eV, the mean ε₂, smoothed, has a peak of 12 at 5.6 eV.", "Light of 589 nm lies above the direct gap, so the index there is the real part of a complex one, which we haven't tested and which can change fast with the wavelength. The mean index rises by 0.0981 from 656 to 486 nm, for an Abbe number of 21.2, which doesn't count, since the crystal absorbs at or near those wavelengths.", "Sunlight (AM1.5G) offers 47.8 mA/cm² above the band gap of 1.01 eV, of which a film 500 nm thick on a mirror, with no reflection at its front, absorbs 34.8. With only the radiative loss of a perfect absorber with that gap, a film's efficiency would be 22.7%.", "The remaining notes are on the crystal's structure and ground state.", "At its size, the gap in r²SCAN+rVV10 is typically 20 to 40% too narrow, by our tests, and can be under half the real one."]}, "run_times": {"this_property": ["HSE06 single point with band energies (14 atoms, 50 k-points, bands at 3 k-points): 56 s on 32 vCPUs (AMD EPYC).", "r²SCAN+rVV10 single point with independent-particle optics, 2 runs (14 atoms, 84 k-points): 89 s (1 k-point for the optics, 23 empty bands) and 21 min (72 empty bands) on 4 vCPUs (AMD EPYC).", "Together these used 2.0 vCPU-hours."]}}